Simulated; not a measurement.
{"formula": "Tl3Sc3USe8", "space_group": "R-3m", "property": "orbital make-up of the electronic states", "method": {"name": "r²SCAN+rVV10, with Löwdin's projections of the states", "program": "our DFT code", "known_error": "In our tests on 61 crystals, our DFT code and VASP agreed within 0.05 eV on a centre and 1 point on a share nine times in ten, but another choice of orbitals often changes a share by 10 to 60% of itself, and typically moves a centre by 0.1 eV, or by 0.3 for an early metal's d and 0.7 for a metal's p."}, "notes": ["Our DFT code projects the states on free atoms' orbitals, made orthogonal by Löwdin's method, and our own script averages over energy, so counts and shares are approximate.", "A shell's centre is the mean energy of the middle 80% of its filled states, over all its element's atoms, and its marks are the means around their 10% and 90% points. Its count includes its share of the bonds, so a formally empty shell has one too.", "Energies are from the valence-band top, and states are counted down to −12 eV, or −17 for Tl 6s, Tl 6p, Sc 3d, U 6d and Se 4p. A shell may have gaps between its marks, so its centre is a mean and needn't be a level. Weight in a distant band can pull a mark far out, and the centre too.", "In reality the 5f states of U are much changed by spin–orbit coupling and by correlation, which are left out, so their figures are only a rough guide.", "The shares of the highest filled and the lowest empty state are means over any states that are degenerate with them. Those within 0.3 eV can differ, since a flatter band nearby can outweigh that state.", "The rest of the states lies in shells that aren't named, such as most elements' outer s, or in no orbital, as between the atoms. Most metals' empty p shells aren't projected on, so their neighbours' counts and shares take in part of that weight.", "The d shells of Sc and U are wide enough to take in part of the neighbours' states, so their weight in the filled states can be too high.", "These states are calculated without spin–orbit coupling, which would split Se 4p and Tl 6p.", "The remaining notes are on the crystal's structure and ground state.", "A partly filled 5f shell has several states in r²SCAN, and a calculation can end in one that is up to 0.1 eV per atom above the lowest, with another gap and another ranking of the magnetic orders.", "The ground state's moments on uranium are the spins alone, without the orbital moments that spin–orbit coupling brings. The real moments on uranium, and their order, may be quite different, or they may vanish.", "r²SCAN puts the filled 5f levels of uranium too high and the empty ones too low, so the real gap may be much wider than r²SCAN's.", "r²SCAN+rVV10 can choose the wrong magnetic order, or give one to a crystal that really has none."], "caution": "The crystal's structure or ground state is in some doubt; see the notes after the results.", "structure": {"cell": {"a": 7.925, "c": 22.997}, "sites": [["Tl", "9d", 0.5, 0, 0.5], ["Sc", "9e", 0.5, 0, 0], ["U", "3a", 0, 0, 0], ["Se", "6c", 0, 0, 0.2684], ["Se", "18h", 0.1603, 0.8397, 0.5997]], "relaxed_in": "r²SCAN+rVV10", "starting_structure": "a calculated one from the Alexandria database"}, "values": {"filled_shells": {"Tl 6s": {"electrons_per_atom": 1.9, "centre_eV": -4.94, "lower_mark_eV": -6.5, "upper_mark_eV": -1.6}, "Tl 6p": {"electrons_per_atom": 0.9, "centre_eV": null, "lower_mark_eV": null, "upper_mark_eV": -2.2}, "Sc 3d": {"electrons_per_atom": 1.6, "centre_eV": null, "lower_mark_eV": null, "upper_mark_eV": -1.6}, "U 6d": {"electrons_per_atom": 2.4, "centre_eV": null, "lower_mark_eV": null, "upper_mark_eV": -2.0}, "U 5f": {"electrons_per_atom": 2.9, "centre_eV": -0.7, "lower_mark_eV": -2.3, "upper_mark_eV": -0.1}, "Se 4p": {"electrons_per_atom": 4.6, "centre_eV": -2.68, "lower_mark_eV": -4.4, "upper_mark_eV": -1.4}}, "shares_within_0.3_eV_of_the_valence_band_top_percent": {"U 5f": 82, "Se 4p": 12, "Sc 3d": 3, "Tl 6s": 1, "Tl 6p": 1, "the rest": 1}, "shares_within_0.3_eV_of_the_conduction_band_bottom_percent": {"U 5f": 70, "Sc 3d": 14, "Se 4p": 11, "Tl 6p": 3, "U 6d": 1, "the rest": 2}, "shares_of_the_highest_filled_state_percent": {"Se 4p": 59, "U 5f": 24, "Tl 6s": 15, "Sc 3d": 1, "the rest": 1}, "shares_of_the_lowest_empty_state_percent": {"U 5f": 71, "Sc 3d": 18, "Se 4p": 6, "Tl 6p": 2, "U 6d": 1, "the rest": 2}}, "ground_state": {"method": "r²SCAN+rVV10", "program": "our DFT code", "energy_above_hull_meV_per_atom": 15, "magnetic_order": "antiferromagnetic", "kind_of_order_is_decided_in_this_method": false}, "notes_on_the_results": {"notes": ["Part of Tl 6p lies far down, among the s bands, which pull its lower mark down to −12.9 eV, and can pull its centre too, which comes out at −5.09 eV, so neither is given as a value.", "Part of Sc 3d lies far down, among the s bands, which pull its lower mark down to −8.5 eV, and can pull its centre too, which comes out at −2.81 eV, so neither is given as a value.", "Part of U 6d lies far down, among the s bands, which pull its lower mark down to −12.9 eV, and can pull its centre too, which comes out at −4.54 eV, so neither is given as a value.", "The remaining notes are on the crystal's structure and ground state.", "The magnetic order is undecided, since the states that were compared may fill their orbitals differently.", "A distortion to a lower symmetry strains the crystal by up to 0.3%, which is averaged out in the structure that is given.", "The ground state's band edges weren't searched for again with spin–orbit coupling, so its gap with that may be too wide."]}, "run_times": {"this_property": ["Our DFT code, r²SCAN+rVV10 single point with density of states, with its SCF unconverged (30 atoms, 48 k-points, 320-point k-mesh for the density of states, spin-polarised): 14 min on 16 vCPUs (Intel Xeon).", "Our DFT code, r²SCAN+rVV10 single point with density of states (30 atoms, 48 k-points, 320-point k-mesh for the density of states, spin-polarised): 34 min on 32 vCPUs (Intel Xeon).", "Together these used 22 vCPU-hours."]}}